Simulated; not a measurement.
{"formula": "Zr6IrC4", "space_group": "Cmcm", "property": "optical response and colour of a metal", "method": {"name": "r²SCAN", "program": "dft", "known_error": "In our tests on 21 metals, its reflectance near 633 nm missed the measured one by 4 percentage points in the median, but by 19 to 28 in copper, TiN and AuAl₂, and in an earlier test by 38 in VN."}, "notes": ["The spectrum is that of independent particles, without local fields or spin–orbit coupling. The free electrons' damping isn't calculated, but taken as 0.1 eV. The transitions between bands are smeared by 0.1 eV, and their lifetimes, which would smooth peaks and dips, are left out.", "A reflectance is a flat surface's at normal incidence, and the colour is that of its mirror reflection in daylight. They and ε are means over polarisations. The film is free-standing and has that mean ε, and the sunlight is AM1.5G. The sphere is far smaller than the wavelength, and a value for a range is a mean over photon energy.", "The lowest plasmon is taken as the first energy at which ε₁ rises through zero with an ε₂ under 2, or under 5 if that zero is sharp. The strongest peak of energy loss can lie far higher. Over 8 eV ε₁ often grazes zero, so the plasmon can be many eV wide, and another zero could have counted. Its energy hasn't been tested against measurement."], "structure": {"cell": {"a": 3.36, "b": 11.187, "c": 17.704}, "sites": [["Zr", "4a", 0, 0, 0], ["Zr", "4c", 0, 0.1584, 0.25], ["Zr", "8f", 0, 0.2765, 0.5784], ["Zr", "8f", 0, 0.4563, 0.1515], ["Ir", "4c", 0, 0.8377, 0.25], ["C", "8f", 0, 0.0906, 0.1217], ["C", "8f", 0, 0.3612, 0.0393]], "relaxed_in": "r²SCAN", "starting_structure": "a calculated one from the Alexandria database"}, "values": {"unscreened_plasma_energy_of_free_electrons_eV": 2.36, "least_unscreened_plasma_energy_over_polarisations_eV": 1.75, "polarisation_of_plasmon_and_onset": "along a", "lowest_plasmon_eV": 19.05, "interband_onset_eV": null, "reflectance_percent": {"450 nm": 42, "550 nm": 42, "633 nm": 47, "650 nm": 49}, "permittivity_at_633_nm": {"ε1": 0.84, "ε2": 14}, "interband_ε2": {"0.5 eV": 74, "0.75 eV": 50, "1 eV": 39, "1.25 eV": 26, "1.5 eV": 23, "2 eV": 13, "3 eV": 13, "5 eV": 10}, "colour_CIELAB": {"L*": 72, "a*": 2, "b*": 1, "C*": 2}, "sunlight_absorbed_by_an_opaque_piece_percent": 47, "daylight_through_a_10_nm_film_percent": 33, "width_of_hyperbolic_range_eV": 0.0, "absorption_of_a_small_sphere_in_water_um2_per_um3": {"400 to 700 nm": 15, "700 to 1350 nm": 5.6}, "mean_interband_ε2_from_800_to_2500_nm": 40}, "ground_state": {"method": "r²SCAN", "program": "dft", "energy_above_hull_meV_per_atom": 13, "magnetic_order": "none"}, "notes_on_the_results": {"notes": ["The free electrons' plasma energy is 2.36 eV (3.2 along a, 1.7 along b and 1.9 along c). The plasmon is given for light polarised along a, where the crystal conducts best. That polarisation's ε₁ first rises through zero at 0.42 eV, but with an ε₂ of 102 that is too damped to count as a plasmon. The lowest zero that is sharp, or has little loss, is the plasmon at 19.05 eV.", "For light polarised along a, the ε₂ of the transitions between bands is already over 1 at 0.3 eV, the lowest energy that is looked at, so no onset is given. A clear window, in which it stays under 1 just above the plasmon, is looked for only where the plasmon lies under 5 eV.", "At 633 nm, by axis, ε is −1.1 + 11i along a, 1.6 + 15i along b and 2.0 + 14i along c.", "The absorption of a small sphere of it in water has no strong, clear peak between 0.5 and 5 eV, but rises to 45 μm² per μm³ by 5 eV. The sphere's plasmon needs ε₁ near −3.5 and a small ε₂.", "From 0.55 eV to 1.99 eV, ε₁ is negative for one polarisation and positive for another, and that is the widest of several such stretches. But to count as hyperbolic it has to be larger in size than ε₂ in both, and no such range is 0.05 eV wide. Within that stretch it comes nearest at 1.28 eV, where ε is −15 + 25i along a, −3.2 + 27i along b and 13 + 25i along c."]}, "run_times": {"this_property": ["r²SCAN single point with independent-particle optics (22 atoms, 216 k-points, 108-point k-mesh for the optics, 278 bands, k·p interpolation between the k-points): 1.7 min on 16 vCPUs (AMD EPYC)."]}}